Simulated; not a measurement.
{"material": "amorphous SiO₂/largely crystalline HfO₂ with an oxide layer of 50% Ra and 50% Th", "family": "dipole layers between amorphous silica and largely crystalline hafnia", "design": {"dopant": "Ra", "codopant": "Th", "share": 50}, "added_cations_1e14_per_cm2": {"Ra": 3.63, "Th": 3.63}, "method": "Learned potentials made this structure. NEP89 quenched the two films, and PET-MAD relaxed them, and then, with every mass set to 25 u, melted the middle of the stack at 5000 K, held it at 3200 K for 4.5 ps, cooled it to 1400 K in 9 ps and then to 100 K, and relaxed it. r²SCAN at 500 eV (PAW, Γ point, dipole correction) then relaxed it for up to 12 steps, towards 0.12 eV/Å. Atoms tagged 0 stayed where the potentials put them, and those tagged 2 moved as one body. The undoped stacks' and crystalline oxides' values were calculated beforehand in the DFT code, with the same PAW files. A threshold shift is the vacuum step of a blank, which is the same stack with a layer of HfO₂, less this stack's.", "check_against_measurements": "This method missed its check: for six elements, differences between mean shifts were 0.32 V off, where 0.25 was allowed and predicting no change gives 0.44. That supports a large change's direction, and not its size. The other quantities are unchecked. No measured shift was compared for Ra. No measured shift was compared for Th.", "limits": "There is no silicon channel, gate metal or fixed charge, and the layer was put at the interface by hand. The potentials have no explicit long-range electrostatics. PET-MAD's energies favour large dipoles more than r²SCAN's do, so it probably exaggerates differences between layers. The slab's free faces can set its gap. The melt's height is fixed by an assumed volume for each oxide, which the added thickness mostly repeats.", "note": "This is one small glass. Its step scatters from glass to glass by 0.6 to 1.2 V, depending on the layer, so only the mean of many is a prediction. A state's shares are as the DFT code divides it among the atoms, and another division would give other shares.", "zero_of_the_shifts": "The blank only adds HfO₂ to HfO₂, which should shift nothing, yet its vacuum step lies 0.26 ± 0.05 V from that of the stack with no layer, for an unknown cause. So the zero of these shifts is unsure by about that much, and those from the blank were mostly more negative than the measured ones.", "threshold_shift_of_all_cells_V": {"mean": -0.759, "standard_error": 0.076, "cells": 128, "mean_from_the_stack_with_no_layer": -0.494}, "r2SCAN": {"vacuum_step_hafnia_less_silica_eV": -0.129, "slab_gap_eV": 3.923, "highest_filled_state_shares": {"O": 0.92, "Si": 0.0, "Hf": 0.04, "Th": 0.0, "Ra": 0.03}, "lowest_empty_state_shares": {"O": 0.68, "Si": 0.28, "Hf": 0.0, "Th": 0.01, "Ra": 0.02}, "threshold_shift_V": -0.839, "largest_force_left_eV_per_angstrom": 0.096, "dopants": {"Ra": {"effective_coordination_number": 5.63, "oxygen_bond_angstrom": 2.814, "share_of_its_oxygens_on_Si": 0.41, "share_of_its_oxygens_on_Hf": 0.41}, "Th": {"effective_coordination_number": 5.96, "oxygen_bond_angstrom": 2.347, "share_of_its_oxygens_on_Si": 0.39, "share_of_its_oxygens_on_Hf": 0.44}}, "Si_O_Si_bridges": 44, "oxygens_on_one_Si": 8, "O_O_bonds": 0}, "structure_from_the_learned_potentials": {"cell_angstrom": [10.5, 10.5, 30.0], "elements": "O O O Si O O Si O O Si Si Si O O Si Si O Si O Si O Si Si Si O O Si O Si O O O Si Si O O Si O O Si O O Si O O O O O O O O O O Si O Si Si O O Si O O O O O O O O Si O O O O Hf Hf O O O O O O O O Hf Hf O O Hf O O O Hf O O O O Hf Hf O O O O Hf O Hf O O O Hf O Hf Hf O O O O O Hf Hf Hf O O O Hf Hf O O Hf O Hf O O O Hf O Hf O O O O Hf O Hf O O Th O O O Th O Th O O O O Ra Ra Ra Ra O O Th O", "tags": "01101111001111000100001000001101110101111011110100001100111001111000101021211221222121121211111111222211122221221211122112212211122222112112221111111111111111111111", "positions_angstrom": [[9.99, 1.163, 5.507], [6.798, 1.078, 11.051], [3.514, 8.003, 10.954], [6.334, 0.602, 7.297], [9.92, 7.907, 9.462], [8.818, 4.821, 12.806], [8.505, 3.526, 11.897], [1.272, 9.33, 10.638], [8.33, 4.993, 8.0], [7.31, 4.896, 9.264], [0.976, 3.003, 8.997], [4.274, 8.959, 9.89], [8.017, 9.112, 10.613], [0.652, 4.335, 9.931], [10.016, 8.405, 7.888], [2.273, 7.023, 7.117], [2.165, 5.665, 6.219], [8.923, 6.362, 13.345], [5.89, 4.426, 8.583], [10.462, 2.546, 6.296], [2.137, 4.033, 8.289], [7.879, 7.685, 6.074], [3.577, 4.944, 14.694], [8.198, 4.75, 6.383], [9.816, 9.944, 7.387], [5.176, 10.099, 6.745], [4.969, 8.501, 6.967], [7.59, 0.715, 6.279], [6.018, 1.803, 12.323], [7.534, 6.428, 9.958], [8.616, 7.689, 7.511], [4.027, 4.881, 13.111], [1.903, 8.016, 11.441], [8.632, 7.594, 10.436], [2.608, 6.528, 8.642], [7.878, 3.876, 10.416], [9.007, 10.452, 6.062], [2.036, 3.359, 12.374], [1.396, 6.565, 10.924], [6.901, 10.201, 10.235], [1.536, 0.895, 12.06], [3.49, 7.952, 6.523], [3.522, 3.863, 11.936], [9.071, 7.251, 11.969], [9.886, 2.625, 11.827], [5.675, 0.791, 13.501], [8.546, 9.016, 5.31], [3.252, 3.5, 15.331], [6.987, 0.029, 8.662], [0.841, 7.789, 7.166], [8.214, 6.169, 5.54], [1.482, 3.083, 5.936], [3.28, 4.71, 10.565], [0.822, 2.283, 12.625], [6.249, 7.796, 6.229], [5.566, 3.624, 7.184], [1.989, 5.463, 9.853], [4.703, 2.715, 11.818], [1.575, 1.667, 9.694], [2.477, 4.132, 6.704], [10.492, 2.224, 7.879], [7.258, 2.841, 12.75], [5.576, 9.396, 10.741], [3.386, 10.361, 9.838], [4.959, 2.243, 20.669], [5.664, 2.043, 7.497], [4.088, 3.887, 6.556], [4.992, 8.235, 8.556], [1.94, 0.323, 10.567], [6.736, 4.058, 6.136], [1.806, 8.227, 13.021], [9.41, 3.754, 5.953], [3.583, 0.46, 22.676], [9.115, 0.517, 20.584], [2.17, 5.717, 23.161], [8.197, 7.527, 18.92], [2.769, 9.159, 20.743], [8.791, 2.218, 24.64], [8.793, 9.214, 24.642], [5.463, 7.614, 19.413], [1.055, 0.467, 22.876], [6.306, 3.968, 22.876], [0.733, 9.218, 24.688], [6.491, 5.606, 19.415], [10.087, 0.466, 24.268], [2.472, 3.96, 18.984], [2.415, 5.721, 20.984], [2.171, 9.217, 23.161], [6.588, 6.007, 17.384], [8.792, 5.718, 24.643], [0.583, 6.072, 17.096], [9.115, 3.977, 20.55], [7.704, 2.164, 21.01], [10.498, 0.484, 18.882], [7.743, 5.721, 21.01], [5.285, 10.453, 19.515], [3.772, 7.233, 20.556], [6.431, 2.251, 19.208], [8.834, 7.461, 22.683], [3.541, 9.214, 24.634], [8.835, 0.462, 22.685], [0.733, 2.218, 24.689], [1.289, 9.431, 19.132], [7.73, 3.9, 19.065], [1.162, 5.686, 19.124], [6.307, 0.469, 22.875], [3.582, 3.964, 22.678], [1.054, 3.967, 22.873], [4.835, 7.467, 24.263], [10.252, 5.709, 20.698], [7.423, 9.218, 23.168], [2.169, 2.218, 23.16], [7.723, 9.207, 20.973], [5.981, 2.217, 24.689], [3.019, 6.847, 18.715], [1.027, 2.299, 17.089], [10.244, 2.24, 20.714], [4.834, 0.466, 24.261], [10.087, 3.966, 24.267], [1.142, 2.341, 19.175], [2.426, 2.261, 21.008], [1.056, 7.466, 22.875], [6.308, 7.468, 22.877], [3.812, 3.961, 20.511], [4.835, 3.966, 24.262], [5.981, 5.716, 24.69], [7.86, 0.504, 18.921], [6.787, 9.201, 19.062], [2.22, 5.791, 14.937], [7.421, 2.218, 23.167], [3.54, 2.215, 24.631], [3.542, 5.718, 24.632], [0.734, 5.716, 24.687], [10.087, 7.466, 24.267], [10.326, 9.372, 20.834], [9.333, 7.564, 20.613], [3.584, 7.462, 22.676], [4.986, 5.638, 20.883], [9.019, 4.509, 16.076], [8.832, 3.965, 22.685], [7.422, 5.718, 23.169], [5.981, 9.219, 24.689], [3.755, 0.616, 20.595], [4.791, 5.73, 15.414], [7.652, 6.808, 14.277], [8.714, 6.768, 16.56], [6.052, 1.925, 17.293], [10.431, 4.009, 18.887], [2.584, 0.719, 18.969], [1.367, 7.919, 15.267], [9.737, 8.642, 16.015], [4.656, 7.347, 17.047], [1.746, 9.189, 17.216], [3.723, 8.494, 15.409], [0.464, 2.302, 14.195], [6.367, 8.844, 17.113], [6.611, 3.765, 15.54], [3.628, 1.054, 16.439], [5.534, 8.53, 13.43], [9.266, 0.654, 16.538], [10.168, 6.435, 14.388], [5.236, 4.042, 18.983], [0.681, 4.088, 15.767], [0.443, 7.606, 19.249]]}, "structure_after_r2SCAN": {"cell_angstrom": [10.5, 10.5, 30.0], "elements": "O O O Si O O Si O O Si Si Si O O Si Si O Si O Si O Si Si Si O O Si O Si O O O Si Si O O Si O O Si O O Si O O O O O O O O O O Si O Si Si O O Si O O O O O O O O Si O O O O Hf Hf O O O O O O O O Hf Hf O O Hf O O O Hf O O O O Hf Hf O O O O Hf O Hf O O O Hf O Hf Hf O O O O O Hf Hf Hf O O O Hf Hf O O Hf O Hf O O O Hf O Hf O O O O Hf O Hf O O Th O O O Th O Th O O O O Ra Ra Ra Ra O O Th O", "tags": "01101111001111000100001000001101110101111011110100001100111001111000101021211221222121121211111111222211122221221211122112212211122222112112221111111111111111111111", "positions_angstrom": [[9.99, 1.163, 5.507], [6.928, 1.038, 11.03], [3.553, 7.989, 10.884], [6.334, 0.602, 7.297], [9.962, 7.864, 9.426], [8.99, 4.752, 12.649], [8.599, 3.464, 11.788], [1.338, 9.324, 10.425], [8.33, 4.993, 8.0], [7.31, 4.896, 9.264], [0.983, 3.0, 8.993], [4.331, 8.973, 9.889], [8.074, 9.071, 10.581], [0.649, 4.331, 9.917], [10.016, 8.405, 7.888], [2.273, 7.023, 7.117], [2.165, 5.665, 6.219], [9.229, 6.264, 13.216], [5.89, 4.426, 8.583], [10.462, 2.546, 6.296], [2.137, 4.033, 8.289], [7.879, 7.685, 6.074], [3.99, 4.999, 14.421], [8.198, 4.75, 6.383], [9.816, 9.944, 7.387], [5.176, 10.099, 6.745], [4.969, 8.501, 6.967], [7.59, 0.715, 6.279], [6.091, 1.794, 12.243], [7.537, 6.419, 9.951], [8.616, 7.689, 7.511], [4.273, 4.886, 12.807], [1.946, 8.043, 11.322], [8.683, 7.556, 10.399], [2.608, 6.528, 8.642], [7.917, 3.835, 10.336], [9.007, 10.452, 6.062], [2.156, 3.316, 12.288], [1.44, 6.556, 10.904], [6.958, 10.167, 10.226], [1.612, 0.856, 11.954], [3.49, 7.952, 6.523], [3.639, 3.809, 11.781], [9.219, 7.203, 11.871], [9.97, 2.541, 11.661], [5.7, 0.828, 13.433], [8.546, 9.016, 5.31], [3.78, 3.554, 15.076], [6.987, 0.029, 8.662], [0.841, 7.789, 7.166], [8.214, 6.169, 5.54], [1.482, 3.083, 5.936], [3.312, 4.651, 10.429], [0.91, 2.253, 12.502], [6.249, 7.796, 6.229], [5.566, 3.624, 7.184], [2.007, 5.448, 9.833], [4.789, 2.64, 11.615], [1.648, 1.662, 9.603], [2.477, 4.132, 6.704], [10.492, 2.224, 7.879], [7.346, 2.824, 12.656], [5.636, 9.377, 10.738], [3.49, 10.393, 9.8], [5.467, 2.295, 20.332], [5.664, 2.043, 7.497], [4.088, 3.887, 6.556], [4.992, 8.235, 8.556], [2.014, 0.313, 10.464], [6.736, 4.058, 6.136], [1.847, 8.396, 12.86], [9.41, 3.754, 5.953], [4.138, 0.526, 22.328], [9.641, 0.598, 20.228], [2.725, 5.782, 22.812], [8.654, 7.531, 18.623], [3.271, 9.223, 20.442], [9.346, 2.284, 24.292], [9.348, 9.28, 24.293], [5.952, 7.695, 19.099], [1.61, 0.533, 22.527], [6.861, 4.034, 22.528], [1.288, 9.284, 24.339], [6.982, 5.657, 19.136], [10.642, 0.532, 23.92], [2.976, 4.065, 18.641], [2.93, 5.803, 20.639], [2.726, 9.282, 22.813], [6.989, 6.013, 17.097], [9.347, 5.784, 24.295], [1.019, 6.153, 16.798], [9.64, 4.035, 20.196], [8.242, 2.224, 20.678], [10.996, 0.575, 18.585], [8.272, 5.784, 20.695], [5.811, 10.484, 19.224], [4.272, 7.32, 20.222], [6.936, 2.287, 18.885], [9.389, 7.527, 22.335], [4.096, 9.28, 24.286], [9.39, 0.528, 22.336], [1.287, 2.283, 24.34], [1.771, 9.533, 18.807], [8.226, 3.973, 18.752], [1.655, 5.77, 18.805], [6.862, 0.535, 22.527], [4.136, 4.03, 22.329], [1.608, 4.032, 22.524], [5.389, 7.532, 23.914], [10.769, 5.776, 20.364], [7.978, 9.284, 22.82], [2.724, 2.284, 22.812], [8.253, 9.256, 20.627], [6.535, 2.283, 24.341], [3.481, 6.993, 18.371], [1.545, 2.32, 16.767], [10.776, 2.326, 20.371], [5.389, 0.532, 23.913], [10.642, 4.032, 23.918], [1.671, 2.402, 18.807], [2.954, 2.335, 20.66], [1.611, 7.532, 22.526], [6.862, 7.534, 22.529], [4.32, 4.018, 20.161], [5.389, 4.032, 23.913], [6.536, 5.782, 24.341], [8.38, 0.545, 18.589], [7.303, 9.274, 18.713], [2.63, 5.818, 14.697], [7.976, 2.284, 22.819], [4.094, 2.281, 24.283], [4.096, 5.784, 24.284], [1.289, 5.781, 24.339], [10.641, 7.532, 23.918], [10.843, 9.445, 20.51], [9.845, 7.639, 20.278], [4.138, 7.528, 22.328], [5.482, 5.709, 20.558], [9.457, 4.508, 15.887], [9.386, 4.031, 22.336], [7.977, 5.783, 22.821], [6.536, 9.285, 24.34], [4.271, 0.67, 20.244], [5.234, 5.872, 14.978], [8.008, 6.719, 14.187], [9.123, 6.754, 16.356], [6.527, 1.891, 17.033], [10.949, 4.085, 18.53], [3.102, 0.758, 18.636], [1.733, 7.936, 15.088], [10.11, 8.598, 15.643], [5.154, 7.367, 16.748], [2.035, 9.392, 16.863], [4.102, 8.545, 15.195], [0.529, 2.267, 14.05], [6.888, 8.838, 16.77], [6.97, 3.803, 15.354], [4.108, 0.986, 15.977], [5.928, 8.38, 13.317], [9.818, 0.654, 16.17], [10.563, 6.297, 14.111], [5.741, 4.096, 18.674], [1.08, 4.121, 15.544], [0.922, 7.689, 18.917]]}, "run_times": ["melt and quench of 2 cells with the learned potential PET-MAD, 64 runs (164 atoms): 2,146 to 8,077 s each on 4 vCPUs (AMD EPYC, Intel Xeon).", "r²SCAN relaxation, 128 runs (164 atoms): 296 to 2,464 s each on 16 vCPUs (AMD EPYC, Intel Xeon).", "HSE06 single point, 4 runs (164 atoms): 992 to 1,272 s each on 16 vCPUs (Intel Xeon)."]}